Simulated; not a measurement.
{"formula": "C16H16N2O5S", "space_group": "P2_1", "property": "spin–orbit splittings at the band edges", "method": {"name": "r²SCAN with spin–orbit coupling", "program": "dft", "known_error": "In our tests on 11 semiconductors with no atom heavier than tellurium, r²SCAN's split-off energies were typically 5% under the measured ones (in Carrier and Wei, arXiv:cond-mat/0403409), while its gaps are usually too narrow, and its spin splittings have had only one test against measurement (Sakano et al., arXiv:1205.3005)."}, "notes": ["The bands, and so the gap, were made self-consistent with spin–orbit coupling, with no atom moved.", "Coordinates of k are in the reciprocal axes of the conventional cell.", "The remaining notes are on the crystal's structure and ground state.", "In a crystal of molecules, the gap in r²SCAN+rVV10 was typically 35 to 45% narrower than by G₀W₀ in our tests."], "values": {"r²SCAN_gap_without_the_coupling_eV": 3.13, "r²SCAN_gap_with_the_coupling_eV": 3.13, "valence_top_at": "near k = (0.5, 0.12, −0.5)", "conduction_bottom_at": "Γ", "valence_spin_splitting_meV": 0, "valence_spin_splitting_coefficient_α_eV_Å": "under 0.05", "conduction_spin_splitting_meV": 0, "conduction_spin_splitting_coefficient_α_eV_Å": "under 0.05"}, "structure": {"cell": {"a": 4.832, "b": 15.389, "c": 10.257, "beta": 98.86}, "sites": [["C", "2a", 0.0138, 0, 0.2648], ["C", "2a", 0.0096, 0.0701, 0.8137], ["C", "2a", 0.0691, 0.9252, 0.7343], ["C", "2a", 0.0695, 0.5503, 0.6346], ["C", "2a", 0.1007, 0.5184, 0.8659], ["C", "2a", 0.1606, 0.9933, 0.8199], ["C", "2a", 0.1769, 0.4338, 0.3556], ["C", "2a", 0.223, 0.9284, 0.2965], ["C", "2a", 0.2371, 0.5786, 0.2764], ["C", "2a", 0.2409, 0.846, 0.7221], ["C", "2a", 0.2649, 0.6163, 0.6617], ["C", "2a", 0.2345, 0.2453, 0.614], ["C", "2a", 0.2902, 0.5859, 0.8958], ["C", "2a", 0.3312, 0.5098, 0.3602], ["C", "2a", 0.3728, 0.6337, 0.7929], ["C", "2a", 0.3937, 0.6615, 0.2783], ["H", "2a", -0.018, 0.5368, 0.533], ["H", "2a", 0.0384, 0.4796, 0.9449], ["H", "2a", 0.08, 0.1239, 0.8785], ["H", "2a", 0.0828, 0.2405, 0.5246], ["H", "2a", 0.1875, 0.8758, 0.2247], ["H", "2a", 0.1418, 0.7759, 0.9707], ["H", "2a", 0.1323, 0.2502, 0.7014], ["H", "2a", 0.2177, 0.9017, 0.3948], ["H", "2a", 0.2465, 0.3801, 0.4204], ["H", "2a", 0.334, 0.6541, 0.5837], ["H", "2a", 0.3513, 0.9863, 0.8898], ["H", "2a", 0.3735, 0.6021, 0.9971], ["H", "2a", 0.4352, 0.9531, 0.2944], ["H", "2a", 0.3704, 0.3014, 0.6093], ["H", "2a", 0.4428, 0.8201, 0.0315], ["H", "2a", 0.477, 0.0163, 0.5706], ["O", "2a", 0.2639, 0.8165, 0.6141], ["O", "2a", 0.2354, 0.2366, 0.272], ["O", "2a", 0.2641, 0.2142, 0.035], ["O", "2a", 0.3393, 0.7188, 0.1966], ["O", "2a", 0.3983, 0.1668, 0.6199], ["N", "2a", 0.2796, 0.824, 0.9566], ["N", "2a", 0.3831, 0.8103, 0.8378], ["S", "2a", 0.4006, 0.2217, 0.1697]], "relaxed_in": "r²SCAN+rVV10", "starting_structure": "a measured one from the Crystallography Open Database"}, "ground_state": {"method": "r²SCAN+rVV10", "program": "dft", "energy_above_hull_meV_per_atom": 250, "magnetic_order": "none"}, "notes_on_the_results": {"notes": ["Without the coupling, neither edge is a threefold level that lies clear of the other bands, so no split-off energy is given.", "Spins at the valence edge: the band's two branches lie within 1 meV of each other. Near the zone-boundary point k = (0.5, 0, −0.5) they have no splitting that is linear in k, or one with a coefficient under 0.05 eV Å.", "Spins at the conduction edge: the band's two branches lie within 1 meV of each other. Near Γ they have no splitting that is linear in k, or one with a coefficient under 0.05 eV Å.", "The remaining notes are on the crystal's structure and ground state.", "Its volume ends 5% smaller than in the measured structure from which it began. The calculation leaves out thermal and zero-point expansion."]}, "run_times": {"this_property": ["r²SCAN single point, 2 runs (80 atoms): 10 s (20 k-points) and 48 s (56 k-points) on 16 vCPUs.", "r²SCAN single point with band energies, 2 runs (80 atoms, 20 k-points): 20 s (bands at 19 k-points) and 72 s (bands at 44 k-points) on 16 vCPUs.", "r²SCAN+SOC single point with band energies (80 atoms, 20 k-points, with a search for the band edges over many further k-points): 8.3 min on 16 vCPUs (Intel Xeon).", "Together these used 2.9 vCPU-hours."]}}